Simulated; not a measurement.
{"formula": "Hf2TiZn", "space_group": "P4/mmm", "property": "plasma frequency and Fermi velocity", "method": {"name": "r²SCAN", "program": "The DFT code and BoltzTraP2 26.3.1", "known_error": "In our tests on 28 metals, its plasma frequencies missed the measured ones by 13% in the median and were mostly too high, most of all in the magnets Fe and FeSn, at 1.7 and 2.6 times the measured."}, "notes": ["BoltzTraP2 interpolated the bands from 320 irreducible k-points. The sums over the Fermi surface are at 300 K, without spin–orbit coupling. The plasma frequency is Drude's, unscreened. All electrons are taken to have one mean free path λ, which isn't calculated. Correlations that make electrons heavier are left out.", "These are the figures of the magnetic order that is given, and can change much with that order.", "The remaining notes are on the crystal's structure and ground state.", "r²SCAN can give a metal moments that are too large, or that the real one lacks, and can choose the wrong order."], "structure": {"cell": {"a": 3.276, "c": 7.102}, "sites": [["Hf", "2g", 0, 0, 0.2583], ["Ti", "1c", 0.5, 0.5, 0], ["Zn", "1d", 0.5, 0.5, 0.5]], "relaxed_in": "r²SCAN", "starting_structure": "a calculated one from the Alexandria database"}, "values": {"plasma_frequency_eV": 3.12, "rms_fermi_velocity_1e5_m_per_s": 2.92, "resistivity_times_mean_free_path_1e-16_ohm_m2": 15.6, "lowest_plasma_frequency_eV": 2.95, "highest_plasma_frequency_eV": 3.45, "resistivity_times_mean_free_path_along_best_axis_1e-16_ohm_m2": 12.5, "resistivity_times_mean_free_path_along_worst_axis_1e-16_ohm_m2": 17.8}, "ground_state": {"method": "r²SCAN", "program": "dft", "energy_above_hull_meV_per_atom": 50, "magnetic_order": "antiferromagnetic"}, "notes_on_the_results": {"notes": ["The plasma frequency is 2.95 eV in the ab plane and 3.45 along c, with a root mean square of 3.12. On their own k-mesh, these sums have 0.84 states per eV and atom at the Fermi level.", "The resistivity times λ is 17.8 × 10⁻¹⁶ Ω m² in the ab plane and 12.5 along c, with a harmonic mean of 15.6."]}, "run_times": {"this_property": ["r²SCAN single point with band energies, 5 runs (8 atoms, 576 k-points, spin-polarised): from 13 s (bands at 60 k-points) to 45 s (bands at 320 k-points) on 16 vCPUs (AMD EPYC), summing to 2.4 min.", "BoltzTraP2, band interpolation and Boltzmann transport, 3 runs (8 atoms): from 4 s (18 bands, 60 irreducible k-points) to 7 s (18 bands, 320 irreducible k-points) on 4 vCPUs (AMD EPYC), summing to 15 s.", "Together these used 40 vCPU-minutes."]}}